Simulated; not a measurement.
{"material": "amorphous Si₈₁N₁₂O₇ at 2.475 g/cm³", "family": "covalent amorphous films", "design": {"base": "Si", "second": "O", "second_percent": 7, "third": "N", "third_percent": 12, "fourth": null, "fourth_percent": 0, "packing": 101}, "nominal_atomic_percent": {"N": 12.0, "O": 7.0, "Si": 81.0}, "method": "One cell of this glass, which learned potentials quenched from the melt and DFT then relaxed. One cell's values scatter about the glass's. Springs hindered gas molecules from forming while it was hot, and where there is Si they also hinder any O from bonding to C or H. The density is an input. So fast a quench leaves far more dangling bonds than a real film has, and the composition may really crystallise or unmix. VASP then calculated the cells in r²SCAN+rVV10 at one k-point, without spin. A cell counts as relaxed if no force is over 0.15 eV/Å. A learned potential proposes how the ions follow a strain or a field, and directions in which it slides are pinned. That can leave one cell's modulus a fifth too high. The moduli are Voigt's averages, an upper bound. Neighbours are counted within 0.4 Å of the sum of their covalent radii but not across four-membered rings, and their means are over the atoms other than hydrogen. The mean bond length averages each kind of bond's median, and leaves out bonds to hydrogen. The formation energy is from the elements' crystals and molecules, whose runs had their own cutoff and k-meshes, with no correction. The electrons' responses are plain r²SCAN's. The spectrum is of independent electrons on a finer mesh, with the empty bands raised by HSE06's shift. The index is at 633 nm, from ε∞ in a finite field, with that spectrum's dispersion. A defect's absorption can pull a cell's index below √ε∞.", "check_against_measurements": {"summary": "Against measurements on deposited films, at their measured densities, this method's mean error, and its root-mean-square error in a change, were: Young's modulus 15% high and 31% (9 cases, and 4 with no value); index 31% high and 76% (10 cases, and 7 with no value); dielectric constant κ 4% low and 23% (13 cases, and 1 with no value). Over amorphous materials of all sorts, they were 1% high and 2% for 50 bond lengths, and 1% high and 13% for 53 coordination numbers. The index did no better than predicting no change. No formation energy or thermal conductivity was compared.", "properties": {"Young's modulus": {"bar": "missed, with an error in a change of 31%, against a bar of 22% and 143% for predicting no change", "least_change_taken_as_resolved": "37%"}, "dielectric constant κ": {"bar": "missed, with an error in a change of 23%, against a bar of 15% and 40% for predicting no change", "least_change_taken_as_resolved": "27%"}, "mean bond length": {"bar": "missed, with an error in a change of 2.7% among films, against a bar of 2% and 22% for predicting no change", "least_change_taken_as_resolved": "4%"}, "mean coordination number": {"bar": "missed, with an error in a change of 13% (15% among films), against a bar of 10% and 69% for predicting no change", "least_change_taken_as_resolved": "17%"}}, "failed": {"refractive index": "an error in a change of 76%, against a bar of 3.5% and 18% for predicting no change"}}, "doubts": ["Its gap in r²SCAN is under 0.25 eV on the spectrum's finer mesh, and defect levels often inflate such a cell's ε∞, which here is 13.4."], "atoms_in_the_cell": {"N": 12, "O": 7, "Si": 81}, "density_g_per_cm3": 2.475, "youngs_modulus_gpa": 131.507, "mean_coordination": 3.76, "mean_bond_length_angstrom": 2.177, "formation_energy_ev_per_atom": -0.301, "pressure_gpa": 2.258, "static_dielectric_constant": 16.322, "refractive_index": 3.632, "bulk_modulus_gpa": 89.435, "shear_modulus_gpa": 52.396, "electronic_dielectric_constant": 13.389, "hse06_gap_between_levels_at_gamma_ev": 0.575, "failures": [], "structure_from_the_learned_potential": {"cubic_cell_side_angstrom": 11.968, "positions_angstrom": {"N": [[2.371, 11.1, 0.415], [7.106, 0.266, 8.649], [0.292, 6.788, 8.394], [11.778, 11.4, 11.086], [11.786, 11.239, 8.357], [1.277, 1.667, 11.637], [9.212, 10.775, 7.444], [1.793, 7.902, 10.629], [2.206, 11.766, 9.686], [11.346, 1.802, 9.541], [3.046, 6.881, 8.291], [9.527, 6.624, 7.456]], "O": [[2.116, 11.516, 7.003], [11.309, 9.526, 6.271], [1.701, 9.284, 8.315], [9.503, 11.752, 9.78], [10.619, 8.856, 8.737], [9.911, 6.738, 9.959], [7.723, 9.714, 9.57]], "Si": [[8.394, 11.373, 0.145], [7.091, 5.034, 6.204], [2.045, 11.622, 3.768], [7.679, 1.923, 9.15], [8.532, 8.854, 2.548], [3.919, 0.229, 9.889], [4.521, 5.075, 3.11], [5.105, 9.158, 11.966], [6.988, 5.989, 11.95], [10.758, 10.076, 7.685], [1.042, 2.032, 1.351], [10.633, 10.194, 4.889], [2.54, 3.942, 9.962], [10.805, 10.995, 0.508], [6.537, 5.927, 9.564], [5.584, 2.45, 0.269], [0.767, 6.03, 5.157], [6.902, 3.958, 2.977], [2.043, 10.163, 1.865], [7.176, 8.642, 6.34], [7.231, 2.81, 5.061], [4.835, 0.799, 1.69], [3.06, 6.883, 2.808], [5.489, 11.584, 8.293], [9.27, 2.642, 0.501], [11.859, 0.182, 4.428], [3.323, 3.278, 4.045], [4.099, 11.253, 0.053], [10.165, 4.745, 2.716], [9.989, 2.886, 9.097], [8.137, 11.218, 2.379], [1.655, 7.754, 8.899], [4.339, 2.504, 10.252], [10.628, 6.421, 4.253], [1.5, 10.915, 8.362], [1.09, 3.893, 4.292], [4.968, 4.377, 7.143], [0.661, 5.387, 7.353], [4.791, 2.673, 5.68], [7.601, 1.548, 11.423], [3.535, 7.646, 11.01], [5.124, 9.553, 3.858], [10.688, 8.539, 3.278], [5.209, 4.701, 0.868], [6.426, 5.874, 4.171], [4.6, 7.393, 8.975], [7.009, 0.426, 5.256], [11.394, 0.578, 2.201], [6.914, 8.113, 4.072], [2.091, 7.844, 4.631], [3.116, 11.149, 5.738], [4.006, 8.818, 2.011], [0.587, 7.455, 11.863], [11.468, 2.409, 5.289], [1.427, 11.935, 11.242], [7.456, 9.467, 11.219], [4.929, 0.479, 6.276], [1.636, 5.911, 1.259], [10.593, 4.052, 11.132], [8.487, 10.573, 5.871], [7.795, 6.77, 7.667], [9.47, 2.961, 4.135], [3.816, 8.989, 5.739], [2.893, 1.508, 2.659], [9.552, 5.476, 6.142], [11.952, 9.129, 1.407], [8.478, 7.722, 0.454], [8.331, 11.07, 8.856], [6.027, 3.606, 9.027], [11.103, 0.113, 9.674], [6.085, 11.623, 3.28], [2.898, 5.172, 7.968], [10.912, 3.777, 7.134], [5.282, 9.223, 7.6], [10.614, 7.239, 8.598], [3.278, 5.383, 11.689], [10.415, 6.468, 11.499], [8.344, 4.557, 1.269], [0.377, 4.143, 2.067], [9.293, 1.377, 2.478], [0.507, 2.763, 10.525]]}}, "structure_relaxed_by_dft": {"cubic_cell_side_angstrom": 11.968, "positions_angstrom": {"N": [[2.373, 11.118, 0.441], [7.103, 0.218, 8.657], [0.309, 6.786, 8.399], [11.781, 11.416, 11.093], [11.798, 11.242, 8.363], [1.282, 1.68, 11.634], [9.225, 10.731, 7.453], [1.813, 7.881, 10.627], [2.218, 11.762, 9.697], [11.326, 1.813, 9.554], [3.052, 6.884, 8.275], [9.562, 6.671, 7.451]], "O": [[2.122, 11.558, 7.01], [11.329, 9.483, 6.3], [1.722, 9.299, 8.322], [9.511, 11.736, 9.767], [10.656, 8.86, 8.798], [9.926, 6.706, 9.958], [7.727, 9.668, 9.564]], "Si": [[8.377, 11.383, 0.128], [7.054, 5.033, 6.168], [2.059, 11.62, 3.784], [7.666, 1.885, 9.132], [8.548, 8.919, 2.544], [3.93, 0.225, 9.906], [4.534, 5.079, 3.144], [5.083, 9.161, 0.007], [7.0, 5.997, 11.902], [10.778, 10.06, 7.712], [1.021, 2.011, 1.359], [10.683, 10.191, 4.919], [2.547, 3.93, 9.958], [10.798, 10.994, 0.508], [6.539, 5.88, 9.522], [5.586, 2.45, 0.283], [0.76, 6.04, 5.159], [6.885, 4.045, 2.919], [2.042, 10.162, 1.89], [7.204, 8.637, 6.305], [7.165, 2.84, 4.977], [4.84, 0.81, 1.725], [3.042, 6.865, 2.827], [5.481, 11.538, 8.31], [9.243, 2.614, 0.494], [11.879, 0.184, 4.463], [3.314, 3.268, 4.052], [4.103, 11.275, 0.078], [10.149, 4.746, 2.684], [9.963, 2.881, 9.083], [8.067, 11.269, 2.359], [1.671, 7.761, 8.894], [4.34, 2.494, 10.264], [10.599, 6.429, 4.217], [1.511, 10.932, 8.363], [1.086, 3.907, 4.286], [4.961, 4.364, 7.156], [0.645, 5.376, 7.348], [4.787, 2.649, 5.68], [7.571, 1.534, 11.4], [3.567, 7.627, 10.994], [5.084, 9.552, 3.885], [10.708, 8.56, 3.281], [5.235, 4.719, 0.858], [6.474, 5.93, 4.142], [4.624, 7.379, 8.951], [7.041, 0.43, 5.314], [11.367, 0.565, 2.227], [6.919, 8.162, 4.034], [2.009, 7.911, 4.597], [3.12, 11.148, 5.751], [4.006, 8.797, 2.027], [0.612, 7.446, 11.869], [11.468, 2.419, 5.271], [1.436, 11.945, 11.252], [7.447, 9.466, 11.213], [4.936, 0.47, 6.306], [1.649, 5.883, 1.269], [10.567, 4.025, 11.15], [8.512, 10.559, 5.866], [7.823, 6.798, 7.652], [9.456, 2.978, 4.134], [3.776, 8.977, 5.753], [2.873, 1.507, 2.65], [9.58, 5.524, 6.151], [11.952, 9.127, 1.392], [8.466, 7.737, 0.469], [8.338, 11.033, 8.854], [6.015, 3.574, 9.021], [11.107, 0.118, 9.674], [6.048, 11.632, 3.355], [2.888, 5.171, 7.983], [10.887, 3.769, 7.119], [5.317, 9.187, 7.555], [10.643, 7.247, 8.618], [3.288, 5.37, 11.697], [10.412, 6.47, 11.509], [8.342, 4.562, 1.206], [0.362, 4.123, 2.06], [9.28, 1.378, 2.482], [0.504, 2.77, 10.519]]}}, "run_times": ["melt and quenches on learned NEPs in LAMMPS, and an anneal on PET-MAD-S 1.6, 6 runs (100 atoms): 3,253 to 10,333 s each on 4 vCPUs (AMD EPYC).", "r²SCAN+rVV10 relaxation in VASP, 6 runs (100 atoms): 411 to 1,949 s each on 16 vCPUs (AMD EPYC, Intel Xeon).", "r²SCAN response to a field in VASP, 4 runs (100 atoms): 2,043 to 3,547 s each on 16 vCPUs (AMD EPYC).", "r²SCAN+rVV10 force constants in VASP, 4 runs (100 atoms): 795 to 885 s each on 16 vCPUs (AMD EPYC, Intel Xeon).", "r²SCAN+rVV10 elastic constants in VASP, 6 runs (100 atoms): 764 to 2,529 s each on 16 vCPUs (AMD EPYC, Intel Xeon).", "HSE06 levels in VASP, 4 runs (100 atoms): 89 to 162 s each on 16 vCPUs (AMD EPYC, Intel Xeon).", "r²SCAN optical spectrum in VASP, 4 runs (100 atoms): 367 to 717 s each on 16 vCPUs (AMD EPYC, Intel Xeon)."]}